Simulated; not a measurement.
{"formula": "La0.875Y0.125VO4", "space_group": "I4_1/amd", "property": "random alloy", "of": {"alloy": "La1-xYxVO4", "x": 0.125}, "method": {"name": "r²SCAN on a special quasirandom cell of 96 atoms, at 0 K and without the entropy of mixing; the gap is HSE06's without spin–orbit coupling, self-consistent on one k-point, plus what a dense mesh adds in the end members, and with degenerate band edges averaged", "program": "The DFT code, and icet 4.0 for the arrangement"}, "notes": ["A point with no name holds a band edge of an end member, and in the alloy may lie on a valley's slope.", "In our tests two codes' mixing energies differed by up to 1.3 meV per atom, which here would be 0.07 eV in the interaction parameter.", "The cell holds only 2 Y atoms, so it is a rough stand-in for a random alloy, above all for the bowing.", "The distances are means over each shared site's 8 nearest atoms.", "Our list of phases has no other structure of this formula, so none was compared.", "Coordinates of k are in the reciprocal axes of the conventional cell."], "caution": "Some of these results are doubtful; see the notes after them.", "values": {"band_gap_eV": 4.57, "band_gap_with_spin_orbit_eV": 4.57, "gap_type": null, "valence_top_at": "zone-boundary point k = (0.5, 0, 0.5)", "conduction_bottom_at": "Γ", "least_direct_gap_eV": 4.59, "gaps_to_the_conduction_edge_at_other_points_eV": {"near k = (0, 0, 0.19)": 4.7}, "bowing_at_this_x_eV": 0.17, "end_members_gaps_in_this_structure_eV": {"LaVO4": 4.58, "YVO4": 4.49}, "mixing_energy_meV_per_atom": 4.3, "interaction_parameter_eV_per_shared_site": 0.238, "formation_energy_eV_per_atom": -3.283, "density_g_per_cm3": 4.58, "volume_Å3_per_atom": 14.96, "volume_above_vegards_law_percent": 0.0, "mean_nearest_neighbour_distances_Å": {"La–O": 2.51, "Y–O": 2.41}}, "structure": {"origin_choice": 2, "cell": {"a": 7.426, "c": 6.511}, "sites": [[{"La": 0.875, "Y": 0.125}, "4a", 0, 0.75, 0.125], ["V", "4b", 0, 0.25, 0.375], ["O", "16h", 0, 0.0722, 0.2079]], "relaxed_in": "r²SCAN", "starting_structure": "one between the relaxed LaVO4 and YVO4, both begun in the structure of LaVO4, which is a calculated one from the Materials Project"}, "ground_state": {"method": "r²SCAN", "program": "dft", "energy_above_hull_meV_per_atom": 4}, "notes_on_the_results": {"notes": ["The direct and indirect gaps are too close to tell which is the smaller.", "The bowing is of the gap from zone-boundary point k = (0.5, 0, 0.5) to Γ, which is 4.58 eV in LaVO4 and 4.64 in YVO4.", "The structure is the supercell's average, in LaVO4's symmetry, and the atoms lie up to 0.11 Å from its sites. A learned potential took the relaxation's first steps, and DFT finished it.", "The formation energy is relative to double hcp La, hcp Y (ferromagnetic in r²SCAN, unlike the real metal; the moments lower it by about 40 meV per atom), bcc V and O₂ molecules.", "The LaVO₄ on the hull lies 10 meV per atom below a measured form, which is in space group P2_1/c (COD 2300278)."], "on_the_method": {"known_error": "In our tests on 35 oxides of early transition metals to which it gave over 4 eV, HSE06's gap was always wider than the measured one, mostly an edge of absorption, by 1.0 eV on average."}}, "run_times": {"this_property": ["r²SCAN single point, 6 runs (12 atoms): from 4 s (6×6×6 k-mesh) to 9 s (4×4×4 k-mesh) on 4 vCPUs (AMD EPYC), summing to 41 s.", "r²SCAN relaxation, 2 runs (12 atoms, 6 steps): 5 s (45 k-points) and 12 s (4×4×4 k-mesh) on 4 vCPUs (AMD EPYC).", "r²SCAN relaxation (96 atoms, 2×2×2 k-mesh, 4 steps): 59 s on 16 vCPUs (AMD EPYC).", "r²SCAN single point with band energies, 7 runs (12 atoms): from 5 s (45 k-points, bands at 22 k-points) to 10 s (4×4×4 k-mesh, bands at 60 k-points) on 4 vCPUs (AMD EPYC), summing to 48 s.", "r²SCAN single point with band energies (96 atoms, 1 k-point, bands at 6 k-points): 29 s on 16 vCPUs (AMD EPYC).", "The learned potential PET-OMat, first guess at the structure, which DFT may not use (12 atoms): 12 s on 4 vCPUs (AMD EPYC).", "The learned potential PET-MAD, relaxations of the shaken end members, with the choice of their supercell (96 atoms): 53 s on 4 vCPUs (Intel Xeon).", "HSE06 single point with band energies, 4 runs (12 atoms, bands at 3 k-points): from 13 s (32 k-points) to 24 s (2×2×2 k-mesh) on 16 vCPUs (AMD EPYC), summing to 76 s.", "icet and the learned potential PET-MAD, search for a special quasirandom structure, and its relaxation to start DFT from (96 atoms): 35 s on 4 vCPUs (Intel Xeon).", "r²SCAN+SOC single point with band energies, 2 runs (12 atoms, 2×2×2 k-mesh, bands at 3 k-points): 8 to 10 s each on 4 vCPUs (AMD EPYC).", "HSE06 single point with unfolded bands (96 atoms, 1 k-point, bands at 3 k-points): 27 min on 16 vCPUs (AMD EPYC).", "Together these used 8.2 vCPU-hours.", "Its runs, timed or not, include those on its pure end members."]}}